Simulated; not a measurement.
{"property": "binding of a point defect to a dislocation", "host": "GaAs", "host_structure": "zinc-blende", "dislocation": "perfect 60° dislocation", "burgers_vector": "1/2⟨110⟩, 4.01 Å long", "line": "⟨110⟩", "glide_plane": "{111}", "core": "As core", "form": "glide set, with a 5/7 ring and a single period (rings as seen along the line)", "defect": "As vacancy", "series": ["Substitutes for As, and its vacancy, at the perfect 60° dislocation (As core) in GaAs, by defect", "As vacancy at the dislocations of GaAs, by dislocation"], "definition": "The defect's energy in the perfect crystal less that at its best place found at the core, each over the same cell without it, so that a positive value means attraction. The defect is defined by the atoms added and removed, and may take any shape. The main value has the Fermi level at the middle of each method's own gap, and on each side the charge that HSE06 makes stable there, among those found. The cores' own bands keep their filling.", "cell": "A periodic cell of 576 atoms, 16.0 Å long along the line, has two straight dislocations of opposite sign. Each lies 20 Å from the nearest other, and the cell was strained to cancel its mean stress, except along the line. They were begun undissociated, and the cell is too small for widely split partials. The two cores are chemically unlike, and can carry opposite charges, which shifts each one's electrostatic potential. One dislocation takes the defect.", "method": "Plane-wave PAW DFT in our DFT code, at 0 K, with no vibrations or spin–orbit coupling. Every run has a cutoff of 330 eV (the middle of its fade, and below the program's default for many elements), with our DFT code's larger frozen core for As, and Gaussian smearing of 0.01 eV. r²SCAN relaxed the structures, at its own lattice. The values in HSE06 and a dielectric-dependent r²SCAN hybrid (8.6% exact exchange, which is 1/ε∞ in r²SCAN) are single points on those. Each supercell's energy follows our DFT code's search for lower electronic states, magnetic ones included. The reference is a perfect supercell of 576 atoms with the same length along the line. Forces are under 0.02 eV/Å, at the k-point (¼, ¼, ¼). Charged cells have Kumagai and Oba's correction, with r²SCAN's static permittivity (a mean of 13.7), and the two cells are aligned by the potential at the atoms farthest from the cores. A charge counts only where our own test finds its carriers bound to the defect, and not spread through the cell or along a core. A carrier that only a hybrid's own relaxation would trap is missed.", "search": "At the core the learned potential PET-MAD made 57 relaxations, from unlike sites and from random leaps. At each charge of the main search another learned potential relaxed 37 starts. In 156 more in all, a neighbour had filled the vacancy. DFT relaxed 45 structures: the lowest of those and some sites picked for their strain or bonding, and at other charges its own lowest and some with a bond opened, and some in or beside the form in which the clean core traps a pair of carriers. The perfect crystal was searched likewise, with 32 in DFT.", "known_errors": "This kind of calculation missed its small check against measurements. In Si, r²SCAN binds neutral O 44% and neutral B 90% more strongly than measured, and neutral Au 53% more weakly, though measurements average over sites. A weaker check of sites, mostly against images of nitride alloys, passed with 9 of 10: in eight cases in GaN, AlN and diamond (four from one experiment) r²SCAN puts the solute on the observed side of the core, as its size alone would, and in GaN it picks the dislocation that gathers more Al, but not the one that gathers more Mg. Binding energies in other hosts, and the charge levels, are unchecked. In 15 repeats, a cell with 1.8 times the atoms changed r²SCAN's binding by 0.025 eV (3%) on average, and by up to 0.08 eV (20%) for a charged dopant in GaAs. In 5, a longer line changed it by 0.016 eV (1%) on average. In 29 random cases, two searches from different seeds, one twice as wide and neither with exchanges of atoms, gave main values within 0.05 eV in 25. For a vacancy and an interstitial in SiC they differed by 0.6 and 0.7 eV (19 and 66%). In 6 cases the energy at some charge differed by over 0.1 eV, so the other charges and the levels are less sure. On 67 bindings in 14 semiconductors, r²SCAN in VASP differed by 0.024 eV (2%) on average, and at most by 0.18 eV (43%), for Cu in InP. That leaves out five in which VASP ended in another spin state, and those in which it gave no value. In 58 tests of r²SCAN, PBEsol and RPBE on small cells, these settings gave forces within 0.5% of those at 600 eV with the default cores.", "doubts": ["A charged defect's binding here includes the electrostatic potential of a charged line, which depends on the distance to the other core, and in a real crystal on its screening."], "charge": {"at_the_core": 1, "in_the_perfect_crystal": 1}, "binding_energy_eV": {"r²SCAN": 2.6, "HSE06": 2.62, "dielectric-dependent r²SCAN hybrid": 2.66}, "agreement": "All find attraction. They span 0.06 eV, or 2% of their mean size.", "by_charge": {"+3": {"r²SCAN at the core": "leaves holes in a band", "r²SCAN in the perfect crystal": "4 Ga at 2.98 Å from the defect's middle, 0.0 μB, and metastable, as freeing carriers to a band gains 0.31 eV"}, "+2": {"r²SCAN at the core": "not calculated", "r²SCAN in the perfect crystal": "4 Ga at 2.69–2.74 Å from the defect's middle, 1.0 μB, and metastable, as freeing carriers to a band gains 0.28 eV"}, "+1": {"r²SCAN at the core": "2 Ga + 1 As at 1.81–2.20 Å from the defect's middle, 0.0 μB", "r²SCAN in the perfect crystal": "2 Ga at 2.01–2.03 Å from the defect's middle, 0.0 μB", "binding_eV": {"r²SCAN": 2.6, "HSE06": 2.62}}, "0": {"r²SCAN at the core": "2 Ga + 1 As at 1.80–2.11 Å from the defect's middle, 1.0 μB", "r²SCAN in the perfect crystal": "3 Ga at 1.98–2.28 Å from the defect's middle, 1.0 μB", "binding_eV": {"r²SCAN": 2.75}}, "−1": {"r²SCAN at the core": "2 Ga + 1 As at 1.93–2.35 Å from the defect's middle, 0.0 μB", "r²SCAN in the perfect crystal": "4 Ga at 2.05–2.06 Å from the defect's middle, 0.0 μB", "binding_eV": {"r²SCAN": 2.71, "HSE06": 2.7}}, "−2": {"r²SCAN at the core": "3 Ga + 1 As at 1.88–2.47 Å from the defect's middle, 1.0 μB, but not stable while the clean core is neutral, so the core itself may hold these carriers", "r²SCAN in the perfect crystal": "3 As + 1 Ga at 2.18–2.43 Å from the defect's middle, 1.0 μB, and metastable, as freeing carriers to a band gains 0.15 eV"}, "−3": {"r²SCAN at the core": "2 Ga + 1 As at 1.28–2.47 Å from the defect's middle, 0.0 μB, but not stable while the clean core is neutral, so the core itself may hold these carriers", "r²SCAN in the perfect crystal": "3 As + 1 Ga at 2.17–2.51 Å from the defect's middle, 0.0 μB"}}, "charge_levels": {"about": "Transitions between the charges that count, in eV above the perfect crystal's valence edge, so with no shallow, hydrogen-like ones. HSE06 has only the charges that r²SCAN makes stable, or nearly so, in or near its gap, at the core or in the crystal. The core's are given only within the window in which the clean core stays neutral, as judged by the clean array's bands and by opening or forming a bond to trap two carriers, with like trials of one. Here it's narrowed by a deeper trap, which separate runs found by relaxing a guest's charged form without the guest.", "r²SCAN": {"crystal's_gap": 0.96, "in_the_perfect_crystal": {"+1/−1": 0.54, "−1/−3": 0.85}, "window": [0.16, 0.72], "at_the_core": {"+1/−1": 0.48}, "binding_eV_with_the_Fermi_level_at_the_window's_ends": [2.6, 2.71]}, "HSE06": {"crystal's_gap": 1.36, "in_the_perfect_crystal": {"+3/+1": 0.07, "+1/−1": 0.76, "−1/−3": 1.17}, "window": [0.39, 1.08], "at_the_core": {"+1/−1": 0.72}, "binding_eV_with_the_Fermi_level_at_the_window's_ends": [2.62, 2.7]}}, "by_place": {"about": "r²SCAN's binding at each unlike place that it relaxed, with the charge +1 there and in the perfect crystal. A vacancy that hopped has no volume here.", "columns": ["x from the core's middle (Å)", "y", "the clean site's volume (% over the crystal's)", "nearest atoms", "binding (eV)"], "rows": [[0.6, -0.3, 8.7, "2 Ga + 1 As at 1.81–2.20 Å from the defect's middle", 2.6], [0.6, -0.3, 8.7, "2 As + 1 Ga at 1.83–2.71 Å from the defect's middle", 2.38], [0.9, -1.9, 8.7, "1 Ga + 3 As at 2.29–2.61 Å from the defect's middle", 2.36], [0.6, -0.3, 8.7, "1 As + 1 Ga at 2.23–2.70 Å from the defect's middle", 2.27], [0.6, -0.3, null, "1 As + 1 Ga at 2.23–2.70 Å from the defect's middle", 2.27], [0.6, -0.3, 8.7, "2 Ga + 1 As at 1.91–2.31 Å from the defect's middle", 2.27], [0.6, -0.3, 8.7, "2 Ga + 1 As at 1.90–2.56 Å from the defect's middle", 2.18], [-1.7, -0.2, -3.2, "1 As + 1 Ga at 2.04–2.17 Å from the defect's middle", 1.76], [-1.4, -0.4, -3.2, "1 As + 3 Ga at 1.74–2.32 Å from the defect's middle", 1.6], [10.1, 9.8, 0.2, "2 Ga at 2.00–2.03 Å from the defect's middle", 0.03, "between the dislocations"]]}, "structures_in_r²SCAN": {"about": "Of the main states. Atoms are given in Å from the middle of the defect, with z along the line, and at the core y normal to {111}. The crystal's nearest neighbours are 2.45 Å apart.", "clean_core": {"period_ang": 4.01, "in_8.02_ang_of_line": {"rings_of_3_4_5_or_7_atoms": {"5": 2, "7": 6}, "atoms_without_their_four_usual_neighbours": {"As bonded to 1 As and 2 Ga": 2, "As bonded to 1 As and 3 Ga": 2}}, "shortest_and_longest_bonds_ang": {"Ga–As": [2.38, 2.63], "As–As": [2.46, 2.46]}, "least_and_greatest_bond_angle_deg": [83, 137]}, "at_the_core": {"ang_from_the_core's_middle": 0.6, "side": "level with its middle", "clean_site's_Voronoi_volume_percent_over_the_crystal's": 8.7, "clean_site's_neighbours": {"As": 1, "Ga": 2}, "electron's_potential_energy_at_the_clean_site_over_the_far_atoms'_eV": 0.31, "nearest_atoms": "2 Ga + 1 As at 1.81–2.20 Å from the defect's middle", "ang_off_its_site": 0.86, "host_atoms_that_moved_over_0.3_bonds": 1, "moment_added_to_the_cell_muB": 0.0, "charge_correction_eV": 0.06, "atoms": ["Ga 1.75 0.34 0.30", "As -1.74 0.02 -0.64", "Ga 0.64 -1.97 0.75", "Ga -2.79 0.94 1.36", "As 1.39 3.03 -0.08", "Ga -2.64 -2.24 -0.80", "As 3.15 0.11 -1.77", "As -1.53 -3.10 1.15", "As 1.54 -3.11 -1.29", "Ga -3.07 0.99 -2.35", "As 3.38 0.09 2.24", "As -2.00 -0.03 3.54", "Ga 0.47 -2.50 -3.43"]}, "in_the_perfect_crystal": {"nearest_atoms": "2 Ga at 2.01–2.03 Å from the defect's middle", "ang_off_its_site": 0.0, "host_atoms_that_moved_over_0.3_bonds": 0, "moment_added_to_the_cell_muB": 0.0, "charge_correction_eV": 0.06, "atoms": ["Ga -0.98 0.44 -1.70", "Ga -0.12 -2.01 -0.21", "Ga 2.68 0.94 -0.01", "Ga -1.36 0.94 2.33", "As -1.11 3.04 -1.91", "As 1.07 -3.11 1.84", "As -3.42 -0.03 -1.97", "As 0.00 -0.03 -3.95", "As -2.29 -3.22 -0.03", "As 1.13 -3.22 -2.01", "As 2.31 3.31 0.01", "As 3.48 -0.01 2.04", "As -1.15 3.31 2.01", "As 0.03 -0.02 4.05", "As 3.49 -0.02 -2.05", "As -3.52 -0.03 2.00"]}}, "run_times": ["r²SCAN relaxation of the host alone in the dipole's cell, with a search for lower electronic states, in our DFT code (576 atoms): 45 s on one H200.", "a search of a defect's sites and shapes, with the learned potential PET-MAD, 2 runs (576 atoms): 209 to 352 s each on 16 vCPUs (AMD EPYC, Intel Xeon).", "r²SCAN relaxation of the defect in the dipole's cell, with a search for lower electronic states, in our DFT code, 45 runs (575 atoms): 49 to 158 s each on one H100.", "relaxations with a learned potential, and not DFT, 22 runs (575 atoms): 4 to 15 s each on one shared H100.", "HSE06 single point of the defect in the dipole's cell, with a search for lower electronic states, in our DFT code, 4 runs (575 atoms): 100 to 109 s each on one H100.", "HSE06 single point of the host alone in the dipole's cell, with a search for lower electronic states, in our DFT code (576 atoms): 92 s on one H200.", "r²SCAN relaxation of carriers that the clean core traps, in the dipole's cell, with a search for lower electronic states, in our DFT code (576 atoms): 54 s on one H200.", "r²SCAN relaxation of carriers that the clean core traps, in the dipole's cell, with a search for lower electronic states, in our DFT code, 7 runs (576 atoms): 51 to 119 s each on one H100.", "dielectric-dependent r²SCAN hybrid single point of the defect in the dipole's cell, with a search for lower electronic states, in our DFT code (575 atoms): 135 s on one H100.", "dielectric-dependent r²SCAN hybrid single point of the host alone in the dipole's cell, with a search for lower electronic states, in our DFT code (576 atoms): 111 s on one H200.", "r²SCAN relaxation of the host alone in the perfect supercell, with a search for lower electronic states, in our DFT code (576 atoms): 41 s on one H100.", "r²SCAN relaxation of the defect in the perfect supercell, with a search for lower electronic states, in our DFT code, 32 runs (575 atoms): 48 to 153 s each on one H100.", "HSE06 single point of the defect in the perfect supercell, with a search for lower electronic states, in our DFT code, 4 runs (575 atoms): 97 to 100 s each on one H100.", "HSE06 single point of the host alone in the perfect supercell, with a search for lower electronic states, in our DFT code (576 atoms): 87 s on one H200.", "dielectric-dependent r²SCAN hybrid single point of the defect in the perfect supercell, with a search for lower electronic states, in our DFT code (575 atoms): 127 s on one H100.", "dielectric-dependent r²SCAN hybrid single point of the host alone in the perfect supercell, with a search for lower electronic states, in our DFT code (576 atoms): 114 s on one H200."]}